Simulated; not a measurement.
{"material": "Ba on BeTe(110)", "family": "semiconductors under one contact", "design": {"semiconductor": "BeTe", "face": "(110)", "contact": "Ba"}, "name": "Ba on BeTe(110)", "semiconductor": "BeTe", "semiconductor_face": "(110)", "contact": "Ba", "contact_structure": "bcc", "contact_space_group": "Im-3m", "spin": "none, so any magnetic order is left out", "terminating_element": null, "segregated_element": null, "method": "Periodic cells of alternating semiconductor and contact, each with two interfaces and its own orientation of the contact, which takes the strain. The learned potential PET-MAD chose each cell's endings and arrangement. Our DFT code then relaxed all but the semiconductor's middle in r²SCAN (PAW, 480 eV). A barrier joins r²SCAN's Fermi level to the bulk's HSE06 band edges through the electrostatic potential in that middle, with spin–orbit coupling in the valence edge. It and the interface energy are means of the cell's two interfaces. The interface energy is against the bulk semiconductor and the strained contact, whose strain energy is the learned potential's, at the chemical potentials given, which are in the middle of any range that is left free, and against the pure element for any added atoms. That with no reservoir has each cell at the potentials that favour it least, of those that the two crystals allow. A relaxation has settled once its forces are under 0.12 eV/Å and the next step promises under 0.03 eV, or once they are under 0.35 eV/Å and two steps have gained under 0.03 eV.", "check_against_measurements": {"summary": "The calculated electron barriers were compared with 84 published values, for cleanly laid metals and a few silicides on 16 semiconductors, and their difference between two semiconductors under one contact was 0.42 eV off (root mean square), or 0.38 eV without two partly finished cases. Diamond, SiC, GaN and ZnO were then set aside, as their barriers had been 0.6 to 1.2 eV off in separate checks of changing the contact, and on the other eleven it was 0.30 eV off, against 0.58 eV for predicting none, with barriers that were 0.16 eV too low on average, and nearly 0.4 eV on ZnS, ZnTe and CdTe. The difference between two contacts on one III–V crystal was worse than predicting none, and so was that between two nitrides or other such compounds on Si or Ge. On Ge, counting a later comparison, six of the seven contacts that were calculated under 0.35 eV measure 0.49 to 0.60. The ordered alloys, InAs, GaSb, AlSb, AlP, BP, BAs, BeTe, CdSe, the polar faces of CdS, compound contacts on any of these but Si and Ge, hole barriers, interface energies and the effect of changing the face are unchecked.", "properties": {"electron barrier": {"bar": "missed, with an error in a change of 0.42 eV, against a bar of 0.40 and 1.50 for predicting no change, once two partly finished cases are counted", "least_change_taken_as_resolved": "0.45 eV"}}, "failed": {"a barrier's change between two contacts on one III–V crystal": "an error in a change of 0.22 eV, against a bar of 0.40 and 0.17 for predicting no change", "a barrier's change between two nitrides or other such compounds on Si or Ge": "an error in a change of 0.36 eV, against a bar of 0.40 and 0.26 for predicting no change"}}, "notes": ["every interface is clean and at 0 K; the search lets the outer 3 to 4 Å of each crystal mix, which for a reactive metal can take up most or all of the contact, as that may be only 11 Å thick", "the search is short and can miss the lowest arrangement, and the barriers have no image lowering or band bending", "the k-mesh is shifted to leave out the zone's centre, so states at a band's very edge aren't sampled; a negative barrier means that the Fermi level lies in the band, and its size is rough", "VASP supplied the band edges' small steps from the k-mesh to the true extrema, and the spin–orbit shift"], "caution": "Some of these results are doubtful; see the notes after them.", "electron_barrier_eV": 0.98, "hole_barrier_eV": 1.42, "hse06_band_gap_eV": 2.41, "interface_energy_J_per_m2": -2.77, "interface_energy_with_no_reservoir_J_per_m2": -2.44, "values_are": "means over the cells", "cells_without_a_result": 0, "barrier_standard_error_eV": 0.69, "barrier_standard_error_is": "from the difference between a cell's two interfaces", "chemical_potentials_against_the_elements_eV": {"Be": -0.47, "Te": -0.47, "Ba": 0.0}, "cells": [{"contact_face": "(110)", "contact_strains_percent": [-3.2, -3.2], "area_angstrom2": 68.0, "formula": "Ba21Be34Te40", "electron_barrier_eV": 0.98, "hole_barrier_eV": 1.42, "interface_energy_J_per_m2": -2.77, "rough_electron_barriers_at_the_semiconductors_upper_and_lower_faces_from_the_field_in_its_middle_eV": [1.67, 0.29], "depth_of_the_deepest_atom_whose_bonding_differs_from_the_bulks_angstrom": 4.6, "k_mesh": [4, 4, 1], "largest_force_eV_per_angstrom": 0.112, "relaxation_settled": true, "thickest_mixed_layer_angstrom": 6.2, "contact_atoms": 21, "contact_atoms_over_3.6_angstrom_from_the_semiconductors": 4, "structure_from_the_learned_potential": {"lattice_angstrom": [[4.002, 5.66, 0.0], [-8.005, 5.66, 0.0], [0.749, -0.993, 43.26]], "species": ["Te", "Te", "Ba", "Ba", "Ba", "Te", "Te", "Be", "Ba", "Be", "Be", "Te", "Te", "Be", "Ba", "Be", "Be", "Te", "Te", "Te", "Be", "Te", "Te", "Te", "Be", "Be", "Be", "Te", "Te", "Te", "Be", "Be", "Be", "Te", "Te", "Te", "Be", "Be", "Be", "Te", "Te", "Te", "Be", "Be", "Be", "Te", "Te", "Te", "Be", "Be", "Be", "Te", "Te", "Te", "Be", "Be", "Be", "Te", "Te", "Te", "Be", "Be", "Be", "Te", "Te", "Be", "Be", "Te", "Be", "Be", "Be", "Te", "Be", "Te", "Te", "Ba", "Ba", "Te", "Ba", "Ba", "Te", "Te", "Te", "Ba", "Ba", "Ba", "Ba", "Ba", "Ba", "Ba", "Ba", "Ba", "Ba", "Ba", "Ba"], "cartesian_positions_angstrom": [[-4.238, 4.192, -16.211], [0.798, 2.516, -15.624], [-4.228, 10.597, -14.82], [1.08, 8.166, -13.522], [-4.673, 6.69, -13.603], [-1.437, 5.702, -13.328], [-2.017, 9.389, -12.336], [3.175, 5.871, -11.928], [0.5, 3.609, -11.543], [-4.289, 9.602, -11.446], [-6.878, 5.821, -11.39], [1.746, 7.195, -10.195], [-5.16, 7.327, -10.226], [3.541, 5.541, -9.95], [-1.756, 6.833, -9.811], [-5.967, 8.435, -8.025], [-1.997, 2.78, -7.972], [-0.007, 4.201, -8.085], [-3.936, 4.296, -8.105], [-4.043, 9.964, -7.948], [-1.939, 9.043, -7.344], [-2.001, 7.075, -6.004], [-6.004, 7.075, -6.004], [-2.001, 1.415, -6.004], [-4.002, 5.66, -6.004], [-8.005, 5.66, -6.004], [0.0, 5.66, -6.004], [-4.002, 4.245, -4.002], [-4.002, 9.905, -4.002], [0.0, 4.245, -4.002], [-2.001, 8.49, -4.002], [-6.004, 8.49, -4.002], [-2.001, 2.83, -4.002], [-2.001, 7.075, -2.001], [-6.004, 7.075, -2.001], [-2.001, 1.415, -2.001], [-4.002, 5.66, -2.001], [-8.005, 5.66, -2.001], [0.0, 5.66, -2.001], [-4.002, 4.245, 0.0], [-4.002, 9.905, 0.0], [0.0, 4.245, 0.0], [-2.001, 8.49, 0.0], [-6.004, 8.49, 0.0], [-2.001, 2.83, 0.0], [-2.001, 7.075, 2.001], [-6.004, 7.075, 2.001], [-2.001, 1.415, 2.001], [-4.002, 5.66, 2.001], [-8.005, 5.66, 2.001], [0.0, 5.66, 2.001], [-4.002, 4.245, 4.002], [-4.002, 9.905, 4.002], [0.0, 4.245, 4.002], [-2.001, 8.49, 4.002], [-6.004, 8.49, 4.002], [-2.001, 2.83, 4.002], [-2.001, 7.075, 6.004], [-6.004, 7.075, 6.004], [-2.001, 1.415, 6.004], [-4.002, 5.66, 6.004], [-8.005, 5.66, 6.004], [0.0, 5.66, 6.004], [-4.082, 10.091, 8.066], [0.029, 4.229, 7.965], [2.026, 5.682, 8.874], [-5.925, 8.499, 8.029], [-3.99, 4.27, 8.181], [-1.213, 7.86, 8.171], [1.059, 7.663, 8.081], [0.064, 6.282, 9.318], [1.533, 5.542, 11.365], [-4.19, 5.671, 10.246], [-5.942, 7.388, 10.284], [-2.074, 6.956, 10.291], [-3.307, 10.028, 11.273], [-1.446, 3.296, 10.85], [-4.182, 4.616, 12.485], [-0.658, 6.938, 13.413], [-6.155, 8.33, 13.732], [3.851, 5.54, 14.806], [-1.122, 3.946, 14.932], [-3.243, 7.495, 15.642], [-4.926, 9.142, 17.95], [-1.117, 1.811, 17.368], [-1.236, 5.969, 17.861], [-5.019, 4.614, 15.965], [0.718, 4.76, 21.675], [-3.281, 3.319, 20.834], [-3.049, 7.456, 21.835], [-7.081, 6.155, 21.053], [-1.091, 5.826, 26.396], [-5.289, 4.853, 24.84], [-5.347, 8.843, 24.868], [-1.17, 1.786, 24.959]]}, "structure_relaxed_in_r2scan": {"lattice_angstrom": [[4.002, 5.66, 0.0], [-8.005, 5.66, 0.0], [0.712, -1.009, 43.509]], "species": ["Te", "Te", "Ba", "Ba", "Ba", "Te", "Te", "Be", "Ba", "Be", "Be", "Te", "Te", "Be", "Ba", "Be", "Be", "Te", "Te", "Te", "Be", "Te", "Te", "Te", "Be", "Be", "Be", "Te", "Te", "Te", "Be", "Be", "Be", "Te", "Te", "Te", "Be", "Be", "Be", "Te", "Te", "Te", "Be", "Be", "Be", "Te", "Te", "Te", "Be", "Be", "Be", "Te", "Te", "Te", "Be", "Be", "Be", "Te", "Te", "Te", "Be", "Be", "Be", "Te", "Te", "Be", "Be", "Te", "Be", "Be", "Be", "Te", "Be", "Te", "Te", "Ba", "Ba", "Te", "Ba", "Ba", "Te", "Te", "Te", "Ba", "Ba", "Ba", "Ba", "Ba", "Ba", "Ba", "Ba", "Ba", "Ba", "Ba", "Ba"], "cartesian_positions_angstrom": [[-4.428, 4.272, -16.151], [0.693, 2.485, -15.629], [-4.29, 10.563, -14.782], [0.928, 8.19, -13.536], [-4.69, 6.774, -13.599], [-1.492, 5.692, -13.376], [-2.088, 9.448, -12.236], [3.067, 5.994, -11.832], [0.421, 3.562, -11.626], [-4.526, 9.601, -11.547], [-6.965, 5.853, -11.294], [1.657, 7.256, -10.169], [-5.226, 7.369, -10.224], [3.361, 5.457, -9.956], [-1.835, 6.725, -9.947], [-5.956, 8.447, -8.061], [-1.99, 2.808, -7.99], [0.002, 4.201, -8.063], [-3.934, 4.306, -8.069], [-4.03, 9.975, -7.968], [-1.95, 9.024, -7.387], [-2.001, 7.075, -6.004], [-6.004, 7.075, -6.004], [-2.001, 1.415, -6.004], [-4.002, 5.66, -6.004], [-8.005, 5.66, -6.004], [0.0, 5.66, -6.004], [-4.002, 4.245, -4.002], [-4.002, 9.905, -4.002], [0.0, 4.245, -4.002], [-2.001, 8.49, -4.002], [-6.004, 8.49, -4.002], [-2.001, 2.83, -4.002], [-2.001, 7.075, -2.001], [-6.004, 7.075, -2.001], [-2.001, 1.415, -2.001], [-4.002, 5.66, -2.001], [-8.005, 5.66, -2.001], [0.0, 5.66, -2.001], [-4.002, 4.245, 0.0], [-4.002, 9.905, 0.0], [0.0, 4.245, 0.0], [-2.001, 8.49, 0.0], [-6.004, 8.49, 0.0], [-2.001, 2.83, 0.0], [-2.001, 7.075, 2.001], [-6.004, 7.075, 2.001], [-2.001, 1.415, 2.001], [-4.002, 5.66, 2.001], [-8.005, 5.66, 2.001], [0.0, 5.66, 2.001], [-4.002, 4.245, 4.002], [-4.002, 9.905, 4.002], [0.0, 4.245, 4.002], [-2.001, 8.49, 4.002], [-6.004, 8.49, 4.002], [-2.001, 2.83, 4.002], [-2.001, 7.075, 6.004], [-6.004, 7.075, 6.004], [-2.001, 1.415, 6.004], [-4.002, 5.66, 6.004], [-8.005, 5.66, 6.004], [0.0, 5.66, 6.004], [-4.079, 10.11, 8.06], [0.079, 4.203, 7.928], [2.054, 5.696, 9.006], [-5.879, 8.499, 8.043], [-3.942, 4.274, 8.223], [-1.037, 7.782, 8.123], [1.09, 7.575, 8.125], [0.029, 6.257, 9.196], [1.516, 5.412, 11.466], [-4.03, 5.661, 10.271], [-5.811, 7.373, 10.298], [-2.034, 6.982, 10.257], [-3.109, 10.087, 11.204], [-1.301, 2.945, 10.704], [-3.855, 4.355, 12.605], [-0.999, 6.511, 13.451], [-5.758, 8.593, 13.716], [4.204, 5.981, 14.319], [0.416, 4.614, 16.055], [-3.261, 7.59, 15.862], [-5.302, 8.948, 18.307], [-1.359, 1.739, 16.955], [-1.428, 6.209, 18.364], [-5.134, 4.675, 15.854], [0.584, 4.756, 22.038], [-3.317, 3.296, 21.127], [-3.195, 7.467, 22.292], [-7.388, 6.179, 21.366], [-1.252, 5.9, 26.475], [-5.451, 4.959, 25.086], [-5.529, 8.935, 25.196], [-1.257, 1.803, 25.365]]}}], "notes_on_the_results": {"notes": ["in cell 1 the two interfaces together are rich in the semiconductor's anions, as the search could choose among a face's endings and add atoms; a real contact with fewer to draw on could have another barrier", "in its cell the two crystals have mixed, so the interface isn't abrupt: the barrier there is that of the mixed layer found, and not of the contact's own crystal and face, and the interface energy includes the heat of that reaction, as far as this thin cell and short search let it go", "the search could add or remove atoms at the chemical potentials given, as if from a reservoir, and the interface energy includes what that gained; had the two crystals been their only source, with pure elements left over, the same cells would give −2.44 J/m², or less if those elements reacted in turn"]}, "run_times": ["structure search with the learned potential PET-MAD, 2 runs (95 to 129 atoms): 212 to 640 s each on 16 vCPUs (AMD EPYC, Intel Xeon).", "r²SCAN relaxation in our DFT code (95 atoms): 225 s on 16 vCPUs (Intel Xeon).", "r²SCAN single point in our DFT code (95 atoms): 639 s on 16 vCPUs (AMD EPYC)."]}